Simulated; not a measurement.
{"formula": "FeGe", "space_group": "P6/mmm", "property": "relaxed structure and ground state", "method": {"name": "optB86b-vdW", "program": "VASP 6.6.1", "in_general": "The crystal is relaxed with density functional theory in VASP, a plane-wave PAW code, using optB86b-vdW, a nonlocal van der Waals functional, with spin. DFT starts from a learned potential's guess (PET-MAD or PET-OMat) where that lies near the starting structure, and from the starting structure too where the guess goes far. A few collinear magnetic orders are tried wherever a moment survives, and the relaxation keeps the starting symmetry unless such an order lowers it. All this is at 0 K, for perfectly ordered crystals, without zero-point energy, spin–orbit coupling or a Hubbard U. VASP gives the energies, forces and stresses, and our own optimiser moves the atoms and the cell, with the stress corrected for the finite cutoff.", "caveats": ["This functional's exchange is a GGA's, which makes a magnetic insulator's gap far too narrow, or closes it. In our test rev-vdW-DF2 gave NiCl₂ 1.0 eV, where HSE06 gave 4.2."]}, "notes": ["This functional's exchange is a GGA's, which makes a magnetic insulator's gap far too narrow, or closes it. In our test rev-vdW-DF2 gave NiCl₂ 1.0 eV, where HSE06 gave 4.2."], "structure": {"cell": {"a": 4.929, "c": 4.02}, "sites": [["Fe", "3f", 0.5, 0, 0], ["Ge", "1a", 0, 0, 0], ["Ge", "2d", "1/3", "2/3", 0.5]], "relaxed_in": "optB86b-vdW", "starting_structure": "a calculated one from the Materials Project", "before_relaxation": {"space_group": "P6/mmm", "cell": {"a": 4.998, "c": 4.116}, "sites": [["Fe", "3f", 0.5, 0, 0], ["Ge", "1a", 0, 0, 0], ["Ge", "2d", "1/3", "2/3", 0.5]]}}, "values": {"volume_Å3_per_atom": 14.1, "density_g_per_cm3": 7.57, "band_gap_eV": 0.0, "magnetic_order": "antiferromagnetic", "net_spin_moment_μB_per_formula_unit": 0.0, "largest_atomic_spin_moment_μB": 1.47}, "notes_on_the_results": {"notes": ["Relaxed FeGe: space group P6/mmm, 6 atoms in the primitive cell, 14.10 Å³ per atom, 7.57 g/cm³", "Neighbours: Fe has 6 Ge at 2.46 Å and 4 Fe at 2.46 Å. Ge1 has 6 Fe at 2.46 Å. Ge2 has 6 Fe at 2.46 Å and 3 Ge at 2.85 Å.", "Elemental Fe couldn't be calculated in optB86b-vdW, so there is no formation energy.", "Magnetism: antiferromagnetic, with no net moment. Spins are parallel out to 2.46 Å, and opposed in all of the Fe–Fe pairs at 4.02 Å and in none at 4.27 Å. The spins form alternating (001) layers, 4.0 Å apart. The moments within atomic spheres, whose radii are about 0.4 of each atom's shortest bond and so grow with it, are Fe ±1.47, Ge1 ±0.08 μB.", "This is the lowest state found from 14 collinear starts. On the structure relaxed from parallel spins, rougher runs with fewer k-points give the states these energies in meV per Fe, by the share of Fe–Fe pairs that are opposed: this order (none at 2.47 Å, all at 4.00 Å and none at 4.27 Å), −12.6; parallel, 0; 1/3 at 2.47 Å, all at 4.00 Å and 2/3 at 4.27 Å, +72; 1/3 at 2.47 Å, none at 4.00 Å and 2/3 at 4.27 Å, +78. With each relaxed and with the full k-points, this state lies 10.3 meV per Fe below parallel spins. The list leaves out further states, from +110 up.", "Band gap (optB86b-vdW): none, so it is a metal. The density of states at the Fermi level, averaged over about 0.1 eV, is 0.75 per eV per atom."]}, "run_times": {"this_calculation": ["VASP, optB86b-vdW single point, 18 runs: from 39 s (6 atoms, 392 k-points, light settings) to 32 min (12 atoms, 196 k-points, spin-polarised, light settings) on 16 vCPUs, summing to 86 min.", "The learned potential PET-OMat, finite-difference Hessian to precondition DFT's relaxation, 7 runs: from 7 s to 10 s (both of those: 12 atoms) on 4 vCPUs (AMD EPYC), summing to 63 s.", "VASP, optB86b-vdW relaxation, 7 runs (spin-polarised): from 3.1 min (6 atoms, 288 k-points, 3 steps) to 73 min (12 atoms, 144 k-points, 10 steps) on 16 vCPUs, summing to 2.4 h.", "VASP, optB86b-vdW single point with band energies (12 atoms, 320 k-points, bands at 88 k-points, spin-polarised): 10 min on 16 vCPUs (Intel Xeon).", "Together these used 65 vCPU-hours."]}}